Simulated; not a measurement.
{"material": "Cr(110) on HfO₂(101) (tetragonal zirconia structure)", "family": "metal films on oxides and halides", "design": {"metal": "Cr(110)", "substrate": "t-HfO2(101)"}, "interface": "Cr(110) on HfO₂(101) (tetragonal zirconia structure)", "metal_structure": "bcc", "model": "A clean film on a clean face, at 0 K. It is strained to a common cell with at least six of its atoms to a layer, and never to a smaller one or a multiple of that, even where the two lattices match, so it usually meets the face at many different sites. The work of adhesion is the work to part them, or twice the metal's surface energy if that is less. The contact angle follows from it by the Young–Dupré equation.", "method": "r²SCAN+rVV10 with PAW at 450 eV, in our DFT code. The learned potential PET-MAD searched for the face's reconstruction and the film's placing, and DFT relaxed the lowest that it found, with the ceramic's lower half held and the film's outer layers rigid. There is no dipole correction. Each material's crystal and surface energy, and an insulator's band edges, were calculated once beforehand, and aren't among this design's timed runs.", "check_against_measurements": {"summary": "The work of adhesion was compared with published wetting, mostly read at second hand (Harding 1970, Ogino 1973, Li 1992, Gladkikh 2015, and others). Nearly all is of liquid drops, whose works were divided by 0.78, the median ratio of the liquids' measured tensions to the calculated surface energies. On 46 pairs, changes were 0.73 J/m² off, against 0.84 for predicting none, but changes of substrate alone were no better than predicting none, and Fe, Co and Ni on silica came out about 1 J/m² too low. So the least change is supported only for a change of metal. A single contact angle, fitted to all pairs, does better, at 0.60. Pairs that reacted in the laboratory were left out, though some are allowed here, such as Ti on MgO. The angle was not scored, and the height and the barrier are unchecked. Three pairs that were found later, on Y₂O₃ and BaTiO₃, were missed by 0.4 to 0.6 J/m², and leave those figures nearly as they are. Only 16 of the listed crystals were compared, so the rest are unchecked, as are films of Sb, Bi and compounds.", "properties": {"work of adhesion": {"bar": "missed, with an error in a change of 0.73 J/m² where at most 0.45 was allowed, and 73% of signs right where 80% were needed", "least_change_taken_as_resolved": "0.8 J/m²"}}, "failed": {"a work of adhesion's change between two substrates": "an error in a change of 0.68 J/m², against a bar of 0.45 and 0.60 for predicting no change"}}, "warnings": ["This method makes chromium far too magnetic, with 2.4 to 2.8 μB inside test films and a lattice constant of 2.945 Å in our DFT code, and 2.7 μB and 2.950 Å for the crystal in VASP, against a measured 0.62 μB and 2.884 Å (as quoted by Harris-Lee et al. 2021, arXiv:2103.02532). Held nonmagnetic, in cells of other strains, its surface energy was a quarter higher, and its work to part about 0.1 J/m² higher on three oxides and 1.0 higher on one nitride. So its values needn't be real chromium's.", "The pair was screened for reactions by a potential with no spin, which can miss this metal's."], "work_of_adhesion_J_per_m2": 2.03, "work_to_part_J_per_m2": 2.03, "work_to_part_before_sides_relax_J_per_m2": 2.92, "work_to_part_by_PET_MAD_J_per_m2": 2.03, "contact_angle_degrees": 111, "metal_surface_energy_J_per_m2": 3.13, "ceramic_surface_energy_mean_of_both_faces_J_per_m2": 1.57, "first_layer_above_highest_ceramic_atom_angstrom": 1.2, "first_layer_to_nearest_ceramic_atom": {"Cr–O": {"least_angstrom": 2.0, "mean_angstrom": 2.15}, "Cr–Hf": {"least_angstrom": 2.88, "mean_angstrom": 2.99}}, "area_angstrom2": 112.1, "film_principal_strains": [0.0487, -0.0313], "angle_as_laid_between_film_shortest_in_plane_bond_and_face_shortest_repeat_degrees": 41.4, "k_mesh": [3, 2, 1], "electron_barrier_with_HSE06_edges_eV": 2.0, "ceramic_HSE06_gap_on_its_mesh_eV": 6.36, "barrier_range_over_the_middle_atoms_eV": 0.61, "barrier_definition": "The bulk's HSE06 conduction edge, lined up on the electrostatic potential at the slab's middle atoms, less the slab's r²SCAN+rVV10 Fermi level. The range is the span of those atoms' line-ups. That span is between single sites of a thin, relaxed slab, and isn't the mean's error. In 101 test designs the innermost atoms alone moved the mean by at most about 0.25 eV.", "bulk_HSE06_and_r2SCAN_edges_seconds_on_16_CPUs": 11, "structure_relaxed_by_PET_MAD": {"cell_angstrom": [[-6.285, -7.137, 0.0], [6.285, -10.706, 0.0], [0.0, 0.0, 26.272]], "elements": ["O", "O", "O", "O", "O", "O", "O", "O", "O", "O", "Hf", "Hf", "Hf", "Hf", "Hf", "Hf", "Hf", "Hf", "Hf", "Hf", "O", "O", "O", "O", "O", "O", "O", "O", "O", "O", "O", "O", "O", "O", "O", "O", "O", "O", "O", "O", "Hf", "Hf", "Hf", "Hf", "Hf", "Hf", "Hf", "Hf", "Hf", "Hf", "O", "O", "O", "O", "O", "O", "O", "O", "O", "O", "O", "O", "O", "O", "O", "O", "O", "O", "O", "O", "Hf", "Hf", "Hf", "Hf", "Hf", "Hf", "Hf", "Hf", "Hf", "Hf", "O", "O", "O", "O", "O", "O", "O", "O", "O", "O", "Cr", "Cr", "Cr", "Cr", "Cr", "Cr", "Cr", "Cr", "Cr", "Cr", "Cr", "Cr", "Cr", "Cr", "Cr", "Cr", "Cr", "Cr", "Cr", "Cr", "Cr", "Cr", "Cr", "Cr", "Cr", "Cr", "Cr", "Cr", "Cr", "Cr", "Cr", "Cr", "Cr", "Cr", "Cr", "Cr", "Cr", "Cr", "Cr", "Cr", "Cr", "Cr", "Cr", "Cr", "Cr", "Cr", "Cr", "Cr", "Cr", "Cr", "Cr", "Cr", "Cr", "Cr", "Cr", "Cr", "Cr", "Cr", "Cr", "Cr", "Cr", "Cr", "Cr", "Cr", "Cr", "Cr", "Cr", "Cr", "Cr", "Cr", "Cr", "Cr"], "positions_angstrom": [[-1.037, -12.677, 5.5], [-1.037, -9.108, 5.5], [-1.037, -5.54, 5.5], [-1.037, -1.971, 5.5], [5.249, -9.108, 5.5], [1.784, -7.182, 5.749], [1.784, -3.613, 5.749], [-4.501, -7.182, 5.749], [1.784, -14.319, 5.749], [1.784, -10.75, 5.749], [4.037, -7.074, 6.448], [-2.248, -10.643, 6.448], [-2.248, -7.074, 6.448], [-2.248, -3.506, 6.448], [4.037, -10.643, 6.448], [0.816, -5.418, 6.359], [0.816, -1.849, 6.359], [0.816, -16.124, 6.359], [0.816, -12.555, 6.359], [0.816, -8.986, 6.359], [-3.081, -12.484, 7.045], [-3.081, -8.916, 7.045], [-3.081, -5.347, 7.045], [3.204, -12.484, 7.045], [3.204, -8.916, 7.045], [-0.379, -14.399, 7.266], [-0.379, -10.83, 7.266], [-0.379, -7.262, 7.266], [-0.379, -3.693, 7.266], [5.906, -10.83, 7.266], [1.049, -5.47, 8.417], [1.049, -1.901, 8.417], [1.049, -16.176, 8.417], [1.049, -12.607, 8.417], [1.049, -9.038, 8.417], [3.782, -7.137, 8.719], [-2.503, -10.706, 8.719], [-2.503, -7.137, 8.719], [-2.503, -3.569, 8.719], [3.782, -10.706, 8.719], [-0.207, -14.274, 9.303], [-0.207, -10.706, 9.303], [-0.207, -7.137, 9.303], [-0.207, -3.569, 9.303], [6.078, -10.706, 9.303], [2.936, -5.353, 9.303], [-3.35, -8.922, 9.303], [-3.35, -5.353, 9.303], [2.936, -12.49, 9.303], [2.936, -8.922, 9.303], [-1.094, -12.456, 9.852], [-1.044, -8.925, 9.941], [-1.094, -5.369, 9.954], [-1.062, -1.796, 9.953], [5.21, -8.975, 9.935], [1.661, -7.179, 10.226], [1.686, -3.725, 10.158], [-4.647, -7.24, 10.242], [1.678, -14.335, 10.243], [1.674, -10.851, 10.14], [3.123, -5.389, 11.568], [-3.121, -9.149, 11.373], [-3.195, -5.477, 11.511], [3.175, -12.403, 11.536], [2.992, -9.056, 11.414], [-0.889, -14.222, 11.479], [-0.377, -10.707, 11.637], [-0.511, -7.185, 11.706], [-0.338, -3.59, 11.592], [5.743, -10.715, 11.801], [1.753, -7.204, 12.291], [1.903, -3.629, 12.212], [-4.641, -6.999, 12.302], [2.082, -14.287, 12.292], [1.74, -10.813, 12.171], [-1.236, -12.458, 12.313], [-1.285, -8.973, 12.217], [-1.207, -5.304, 12.278], [-1.136, -1.885, 12.312], [4.936, -8.847, 12.22], [0.875, -5.394, 12.732], [1.042, -1.832, 12.78], [0.75, -15.84, 12.629], [0.895, -12.671, 12.679], [0.882, -8.96, 13.051], [3.591, -7.617, 13.514], [-2.351, -10.553, 13.432], [-2.914, -7.358, 13.527], [-2.332, -3.633, 13.199], [3.093, -10.451, 13.696], [-5.216, -9.487, 14.825], [0.783, -5.339, 14.752], [0.058, -8.162, 14.886], [4.174, -9.223, 14.878], [-0.88, -10.866, 14.898], [3.574, -11.882, 14.92], [-1.475, -13.712, 14.886], [-3.434, -4.11, 14.949], [-4.162, -6.872, 15.047], [-0.388, -0.485, 14.979], [-1.171, -3.305, 14.893], [-1.774, -6.31, 14.927], [2.453, -7.225, 15.08], [-2.429, -8.899, 14.825], [1.607, -9.936, 14.924], [-3.225, -11.576, 14.925], [0.776, -12.788, 14.762], [0.623, -15.715, 14.714], [-0.779, -1.923, 16.794], [-1.392, -4.711, 16.732], [-2.088, -7.488, 16.8], [2.058, -8.664, 16.793], [-2.902, -10.237, 16.772], [1.303, -11.426, 16.723], [2.749, -5.863, 16.783], [0.675, -14.193, 16.696], [-0.036, -16.966, 16.784], [-4.592, -8.274, 16.785], [0.971, -3.892, 16.736], [0.323, -6.686, 16.77], [-1.719, -15.012, 16.777], [-0.423, -9.456, 16.764], [3.77, -10.627, 16.783], [-1.12, -12.223, 16.745], [3.065, -13.398, 16.744], [-3.835, -5.478, 16.78], [-4.935, -9.647, 18.689], [0.652, -5.286, 18.689], [-0.046, -8.061, 18.689], [4.144, -9.251, 18.689], [-0.745, -10.837, 18.689], [3.446, -12.026, 18.689], [-1.443, -13.612, 18.689], [-3.538, -4.096, 18.689], [-4.237, -6.872, 18.689], [-0.396, -0.527, 18.689], [-1.094, -3.303, 18.689], [-1.792, -6.078, 18.689], [2.398, -7.268, 18.689], [-2.491, -8.854, 18.689], [1.7, -10.044, 18.689], [-3.189, -11.63, 18.689], [1.001, -12.819, 18.689], [0.303, -15.595, 18.689], [-0.745, -1.915, 20.771], [-1.443, -4.691, 20.771], [-2.142, -7.466, 20.771], [2.049, -8.656, 20.771], [-2.84, -10.242, 20.771], [1.35, -11.431, 20.771], [2.747, -5.88, 20.771], [0.652, -14.207, 20.771], [-0.046, -16.983, 20.771], [-4.586, -8.259, 20.772], [1.001, -3.898, 20.772], [0.303, -6.673, 20.772], [-1.792, -15.0, 20.772], [-0.396, -9.449, 20.772], [3.795, -10.638, 20.772], [-1.094, -12.224, 20.772], [3.096, -13.414, 20.772], [-3.887, -5.484, 20.772]]}, "structure_relaxed_by_DFT": {"cell_angstrom": [[-6.285, -7.137, 0.0], [6.285, -10.706, 0.0], [0.0, 0.0, 26.272]], "elements": ["O", "O", "O", "O", "O", "O", "O", "O", "O", "O", "Hf", "Hf", "Hf", "Hf", "Hf", "Hf", "Hf", "Hf", "Hf", "Hf", "O", "O", "O", "O", "O", "O", "O", "O", "O", "O", "O", "O", "O", "O", "O", "O", "O", "O", "O", "O", "Hf", "Hf", "Hf", "Hf", "Hf", "Hf", "Hf", "Hf", "Hf", "Hf", "O", "O", "O", "O", "O", "O", "O", "O", "O", "O", "O", "O", "O", "O", "O", "O", "O", "O", "O", "O", "Hf", "Hf", "Hf", "Hf", "Hf", "Hf", "Hf", "Hf", "Hf", "Hf", "O", "O", "O", "O", "O", "O", "O", "O", "O", "O", "Cr", "Cr", "Cr", "Cr", "Cr", "Cr", "Cr", "Cr", "Cr", "Cr", "Cr", "Cr", "Cr", "Cr", "Cr", "Cr", "Cr", "Cr", "Cr", "Cr", "Cr", "Cr", "Cr", "Cr", "Cr", "Cr", "Cr", "Cr", "Cr", "Cr", "Cr", "Cr", "Cr", "Cr", "Cr", "Cr", "Cr", "Cr", "Cr", "Cr", "Cr", "Cr", "Cr", "Cr", "Cr", "Cr", "Cr", "Cr", "Cr", "Cr", "Cr", "Cr", "Cr", "Cr", "Cr", "Cr", "Cr", "Cr", "Cr", "Cr", "Cr", "Cr", "Cr", "Cr", "Cr", "Cr", "Cr", "Cr", "Cr", "Cr", "Cr", "Cr"], "positions_angstrom": [[-1.037, -12.677, 5.5], [-1.037, -9.108, 5.5], [-1.037, -5.54, 5.5], [-1.037, -1.971, 5.5], [5.249, -9.108, 5.5], [1.784, -7.182, 5.749], [1.784, -3.613, 5.749], [-4.501, -7.182, 5.749], [1.784, -14.319, 5.749], [1.784, -10.75, 5.749], [4.037, -7.074, 6.448], [-2.248, -10.643, 6.448], [-2.248, -7.074, 6.448], [-2.248, -3.506, 6.448], [4.037, -10.643, 6.448], [0.816, -5.418, 6.359], [0.816, -1.849, 6.359], [0.816, -16.124, 6.359], [0.816, -12.555, 6.359], [0.816, -8.986, 6.359], [-3.081, -12.484, 7.045], [-3.081, -8.916, 7.045], [-3.081, -5.347, 7.045], [3.204, -12.484, 7.045], [3.204, -8.916, 7.045], [-0.379, -14.399, 7.266], [-0.379, -10.83, 7.266], [-0.379, -7.262, 7.266], [-0.379, -3.693, 7.266], [5.906, -10.83, 7.266], [1.049, -5.47, 8.417], [1.049, -1.901, 8.417], [1.049, -16.176, 8.417], [1.049, -12.607, 8.417], [1.049, -9.038, 8.417], [3.782, -7.137, 8.719], [-2.503, -10.706, 8.719], [-2.503, -7.137, 8.719], [-2.503, -3.569, 8.719], [3.782, -10.706, 8.719], [-0.207, -14.274, 9.303], [-0.207, -10.706, 9.303], [-0.207, -7.137, 9.303], [-0.207, -3.569, 9.303], [6.078, -10.706, 9.303], [2.936, -5.353, 9.303], [-3.35, -8.922, 9.303], [-3.35, -5.353, 9.303], [2.936, -12.49, 9.303], [2.936, -8.922, 9.303], [-1.065, -12.462, 9.882], [-1.078, -8.938, 9.821], [-1.102, -5.373, 9.858], [-1.094, -1.775, 9.821], [5.193, -8.969, 9.83], [1.651, -7.234, 10.195], [1.673, -3.659, 10.187], [-4.643, -7.262, 10.234], [1.68, -14.321, 10.228], [1.685, -10.839, 10.143], [3.126, -5.43, 11.386], [-3.074, -9.092, 11.42], [-3.2, -5.475, 11.456], [3.201, -12.444, 11.539], [3.047, -9.06, 11.416], [-0.832, -14.305, 11.434], [-0.386, -10.676, 11.586], [-0.64, -7.168, 11.596], [-0.587, -3.566, 11.476], [5.714, -10.708, 11.742], [1.821, -7.134, 12.228], [2.069, -3.621, 12.233], [-4.649, -7.054, 12.286], [2.07, -14.299, 12.264], [1.731, -10.745, 12.187], [-1.217, -12.488, 12.2], [-1.24, -8.954, 12.275], [-1.225, -5.292, 12.221], [-1.15, -1.86, 12.348], [4.924, -8.84, 12.3], [0.893, -5.343, 12.615], [1.0, -1.902, 12.673], [0.79, -15.894, 12.667], [0.895, -12.656, 12.576], [0.869, -8.851, 12.878], [3.558, -7.211, 13.355], [-2.34, -10.994, 13.257], [-3.06, -7.233, 13.629], [-2.43, -3.797, 13.304], [3.029, -10.357, 13.729], [-5.13, -9.567, 14.788], [0.588, -5.307, 14.686], [-0.019, -8.137, 14.844], [4.162, -9.364, 15.055], [-0.872, -10.866, 14.894], [3.438, -11.961, 14.94], [-1.476, -13.781, 14.905], [-3.591, -4.037, 15.035], [-4.331, -6.867, 15.144], [-0.413, -0.515, 15.029], [-1.181, -3.374, 14.918], [-1.807, -6.179, 14.967], [2.379, -7.243, 15.08], [-2.52, -8.752, 14.969], [1.56, -10.052, 15.051], [-3.329, -11.5, 14.981], [0.814, -12.8, 14.665], [0.321, -15.661, 14.749], [-0.802, -1.937, 17.021], [-1.467, -4.716, 17.007], [-2.155, -7.49, 17.054], [2.006, -8.668, 17.046], [-2.917, -10.237, 17.007], [1.272, -11.449, 16.979], [2.695, -5.874, 17.007], [0.604, -14.213, 16.967], [-0.079, -16.973, 17.055], [-4.635, -8.281, 17.042], [0.929, -3.905, 16.972], [0.273, -6.684, 16.986], [-1.804, -15.025, 17.04], [-0.462, -9.465, 17.008], [3.748, -10.657, 17.072], [-1.147, -12.248, 16.971], [3.033, -13.409, 17.01], [-3.927, -5.478, 17.041], [-4.981, -9.66, 19.094], [0.606, -5.298, 19.094], [-0.092, -8.074, 19.094], [4.098, -9.263, 19.094], [-0.79, -10.85, 19.094], [3.4, -12.039, 19.094], [-1.489, -13.625, 19.094], [-3.584, -4.109, 19.094], [-4.282, -6.884, 19.094], [-0.441, -0.54, 19.094], [-1.14, -3.316, 19.094], [-1.838, -6.091, 19.094], [2.352, -7.281, 19.094], [-2.536, -8.867, 19.094], [1.654, -10.056, 19.094], [-3.235, -11.642, 19.094], [0.955, -12.832, 19.094], [0.257, -15.608, 19.094], [-0.79, -1.928, 21.176], [-1.489, -4.704, 21.176], [-2.187, -7.479, 21.176], [2.003, -8.669, 21.176], [-2.886, -10.255, 21.176], [1.305, -11.444, 21.176], [2.701, -5.893, 21.176], [0.606, -14.22, 21.176], [-0.092, -16.995, 21.176], [-4.632, -8.272, 21.177], [0.955, -3.91, 21.177], [0.257, -6.686, 21.177], [-1.838, -15.013, 21.177], [-0.441, -9.462, 21.177], [3.749, -10.651, 21.177], [-1.14, -12.237, 21.177], [3.05, -13.427, 21.177], [-3.933, -5.496, 21.177]]}, "notes_on_the_results": {"warnings": ["The ceramic's highest atom, from which the height is taken, is one O that stands 0.63 Å higher than the top of the bare face. It needn't have risen alone."]}, "run_times": ["search of a film's placings with PET-MAD (162 atoms): 177 s on 16 vCPUs (AMD EPYC).", "r²SCAN+rVV10 relaxation of a slab in our DFT code (162 atoms): 2,439 s on 60 vCPUs (AMD EPYC).", "r²SCAN+rVV10 relaxation of a slab in our DFT code, 6 runs (72 to 90 atoms): 55 to 1,282 s each on 16 vCPUs (AMD EPYC).", "r²SCAN+rVV10 levels of a slab in our DFT code (162 atoms): 222 s on 60 vCPUs (AMD EPYC)."]}